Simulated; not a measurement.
{"material": "amorphous Ge₃₅Te₃₄S₃₁", "nominal_atomic_percent": {"Ge": 35.0, "S": 31.0, "Te": 34.0}, "how_its_cells_were_made": "A learned potential (a NEP) cooled 6 melts of about 100 atoms (starting temperature 1200 K) at 0.7 K/ps, under 0.3 GPa, and another, PET-MAD, annealed them. VASP, in r²SCAN+rVV10 without spin, then relaxed each glass's atoms and volume at 0 K. The melts were cooled under a load, which was chosen to bring six trial glasses near their measured densities. So fast a quench leaves more disorder than a real glass has, and the composition may really crystallise or unmix.", "cell": "Number 1 of 6. One cell's values scatter about the glass's.", "atoms_in_the_cell": {"Ge": 35, "S": 31, "Te": 34}, "structure": {"method": "A learned potential's quench, last relaxed in r²SCAN+rVV10 by our DFT code.", "cubic_cell_side_angstrom": 14.469, "positions_angstrom": {"Ge": [[12.32, 7.94, 2.72], [7.72, 13.78, 6.84], [1.85, 12.34, 6.23], [4.49, 13.36, 0.5], [12.18, 1.94, 10.51], [5.75, 11.6, 13.63], [13.99, 13.3, 11.78], [7.72, 10.91, 8.01], [9.0, 1.99, 9.39], [2.52, 14.3, 13.65], [12.76, 8.93, 7.38], [9.21, 7.21, 0.88], [5.62, 9.17, 1.59], [9.48, 3.03, 5.56], [10.34, 0.66, 2.89], [2.5, 1.16, 9.38], [6.49, 6.1, 10.71], [3.22, 4.96, 11.79], [1.2, 6.08, 1.86], [8.02, 14.38, 14.05], [6.54, 8.08, 12.36], [9.64, 6.56, 12.06], [4.64, 11.11, 8.26], [9.82, 9.2, 5.57], [3.0, 11.55, 3.0], [11.16, 1.33, 13.7], [2.01, 2.74, 1.34], [1.81, 0.13, 3.68], [10.72, 7.23, 4.49], [12.05, 2.29, 7.22], [13.32, 14.28, 5.26], [3.37, 5.03, 7.83], [13.15, 7.39, 13.77], [6.81, 3.73, 7.42], [1.89, 8.35, 8.0]], "S": [[14.16, 12.25, 5.59], [6.1, 11.69, 6.55], [0.4, 9.46, 6.75], [4.77, 12.85, 2.69], [7.05, 10.67, 0.75], [6.31, 10.75, 9.76], [13.52, 0.66, 7.35], [2.8, 14.25, 5.65], [1.26, 12.83, 2.44], [12.01, 3.01, 12.48], [9.18, 5.37, 13.86], [11.27, 13.79, 4.53], [9.3, 12.37, 7.94], [4.0, 9.03, 7.62], [5.5, 4.32, 11.54], [0.35, 3.99, 2.2], [8.66, 5.58, 10.31], [0.95, 1.21, 0.11], [10.7, 0.39, 10.13], [12.0, 6.47, 1.02], [9.95, 1.38, 7.12], [2.02, 6.48, 6.78], [11.66, 10.39, 6.05], [12.19, 3.61, 9.0], [9.01, 1.7, 13.22], [1.39, 12.5, 12.82], [8.85, 4.74, 6.75], [3.5, 7.05, 10.74], [2.93, 10.73, 5.08], [14.38, 1.24, 3.95], [3.24, 1.6, 2.84]], "Te": [[12.17, 6.52, 11.46], [2.27, 12.19, 8.84], [8.93, 9.07, 12.22], [4.48, 9.69, 12.34], [0.29, 7.82, 3.52], [12.74, 9.6, 9.99], [5.77, 6.22, 8.11], [8.62, 8.51, 7.76], [11.62, 10.22, 1.69], [12.13, 6.48, 6.63], [13.52, 9.96, 14.19], [3.07, 9.67, 1.25], [5.78, 4.13, 4.93], [3.54, 3.1, 6.15], [1.28, 8.15, 10.54], [6.78, 0.48, 9.05], [1.82, 3.93, 9.58], [5.96, 1.03, 0.6], [6.3, 6.96, 0.31], [6.23, 8.95, 4.1], [8.09, 1.84, 3.74], [7.49, 12.77, 12.11], [3.92, 0.95, 11.76], [3.6, 5.76, 2.78], [13.45, 12.26, 9.38], [8.4, 10.67, 3.96], [11.96, 3.52, 4.93], [11.96, 13.28, 13.49], [3.97, 4.28, 0.49], [9.1, 5.68, 3.22], [0.23, 1.24, 11.01], [1.07, 6.33, 13.71], [9.54, 13.17, 1.34], [11.89, 2.21, 1.54]]}}, "density": {"method": "The volume that VASP's r²SCAN+rVV10 gave after the learned potential's quench.", "known_error": "It was about 4% under the measured density in 32 chalcogenide glasses and films.", "g_per_cm3": 4.32}, "thermal_conductivity": {"method": "Calculated by the harmonic theory of Allen and Feldman, in r²SCAN+rVV10 without spin, by our plane-wave PAW DFT code. That relaxed the cell's atoms again at its volume, to 0.003 eV/Å, and found its force constants by perturbation theory, at 300 eV and Γ. They were interpolated to 4×4×4 wavevectors, with the long-ranged forces of the Born charges. A mode's diffusivity sums its couplings to the others by the heat flux, and we gave that sum's delta function a Gaussian's standard deviation of 0.46 meV, which is four spacings of the lower half of the modes. The modes have Bose–Einstein statistics, and the structure is frozen at every temperature. Anharmonicity, the long free paths of sound waves, any electrons' heat and a film's interfaces are left out.", "known_error": "It usually reads low, and it failed its check on changes. For about 35 chalcogenide glasses and films at room temperature, it gave a median of about 0.75 of the measured value, and 0.6 to 1.15 for eight in ten. Most bulk selenides read about 0.7, as did Ge₂Sb₂Te₅, the best-measured film, while one laboratory's films and two Te-rich glasses mostly read high. It followed the changes among bulk Ge–Ga–Se glasses, but among like tellurides it did worse than assuming none. Other temperatures are unchecked, and many such glasses soften or crystallise below 600 K.", "at_300_k_w_per_m_k": 0.15, "along_x_y_and_z_at_300_k_w_per_m_k": [0.169, 0.13, 0.15], "by_temperature_w_per_m_k": {"100 K": 0.133, "150 K": 0.142, "200 K": 0.146, "250 K": 0.148, "300 K": 0.15, "400 K": 0.151, "500 K": 0.152, "600 K": 0.152}}, "dielectric_response": {"method": "Perturbation theory in r²SCAN+rVV10 by our DFT code, on one shifted k-point, with the ions' part from the harmonic modes at Γ. One soft mode can dominate that part in a cell.", "known_error": "These weren't checked against measurements, and defect levels in a quenched cell's gap can inflate them. In 99 chalcogenide cells the electronic constant was a median 6% above that of a method in VASP, and the static one 9%. In this cell, the program warned that the k-points may be too few for this response.", "electronic_dielectric_constant": 9.33, "static_dielectric_constant": 14.7, "mean_born_charges_e": {"Ge": 2.34, "S": -1.84, "Te": -0.73}}, "run_times": ["r²SCAN+rVV10 relaxation, perturbation theory with a field and Allen–Feldman sums in our DFT code (100 atoms): 825 s on 16 vCPUs (AMD EPYC)."]}